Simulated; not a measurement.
{"formula": "AgTaTeO6", "space_group": "P-31c", "property": "relaxed structure and formation energy", "method": {"name": "r²SCAN", "program": "our DFT code", "known_error": "On oxides and halides in our tests, it missed measured formation enthalpies by 0.07 eV per atom and volumes by 1% on average. Its competing phases and elements may have used any of our builds. Put on one zero, their energies agreed within 0.13 meV per atom in nine of ten, but about one magnetic run in fifty ended in another state."}, "notes": ["A learned potential took the relaxation's first steps, and DFT finished it. No distortion of lower symmetry was looked for, except any that an order of spins or orbitals brings, so the crystal may be unstable against one.", "The values with spin–orbit coupling rest on a further run, with no atom moved. All the others leave it out. In our tests on six compounds, our DFT code and VASP differed by 0.01 eV per atom on average in the coupling's effect on the formation energy.", "The hull is built from a list of measured and predicted phases of these elements, in the same method. Most of those were relaxed by a learned potential and then loosely by DFT, which in a few left the potential's cell as it was.", "In our tests the cohesive energies of 22 transition metals missed by 0.4 eV per atom on average, and a compound carries its elements' errors in proportion.", "The formation energy is relative to fcc Ag, bcc Ta, trigonal Te and O₂ molecules.", "Our list of phases has no other structure of this formula, so none was compared.", "r²SCAN puts Cu's and Ag's filled d levels too high, so such a compound's gap is typically 0.8 to 1.5 eV too narrow, and can close."], "structure": {"cell": {"a": 5.292, "c": 10.195}, "sites": [["Ag", "2b", 0, 0, 0], ["Ta", "2c", "1/3", "2/3", 0.25], ["Te", "2d", "2/3", "1/3", 0.25], ["O", "12i", 0.0089, 0.3876, 0.6446]], "relaxed_in": "r²SCAN", "before_relaxation": {"source": "a calculated one from the Alexandria database", "space_group": "P-31c", "cell": {"a": 5.351, "c": 10.484}, "sites": [["Ag", "2b", 0, 0, 0], ["Ta", "2c", "1/3", "2/3", 0.25], ["Te", "2d", "2/3", "1/3", 0.25], ["O", "12i", 0.0072, 0.3867, 0.646]]}}, "values": {"formation_energy_eV_per_atom": -1.638, "energy_above_hull_meV_per_atom": 36, "cohesive_energy_eV_per_atom": 4.99, "band_gap_eV": 1.1, "gap_is_direct": false, "least_direct_gap_eV": 1.22, "density_g_per_cm3": 6.88, "volume_Å3_per_atom": 13.74, "magnetic_order": "none", "formation_energy_with_spin_orbit_eV_per_atom": -1.627, "band_gap_with_spin_orbit_eV": 1.07, "least_direct_gap_with_spin_orbit_eV": 1.18, "dimensions_of_bonding": 3, "is_polar": false, "nearest_neighbours_Å": {"Te–O": 1.94, "Ta–O": 2.0, "Ag–O": 2.51}, "neighbours": {"Ag": "6 O at 2.51 Å [AgO₆ octahedron]", "Ta": "6 O at 2.00 Å [TaO₆ octahedron, angles 77 to 97°]", "Te": "6 O at 1.94 Å [TeO₆ octahedron, angles 80 to 97°]", "O": "1 Te at 1.94 Å, 1 Ta at 2.00 Å (Te–O–Ta 102°) and 1 Ag at 2.51 Å"}, "shortest_distances_of_other_pairs_Å": {"Ag–Ta": 3.98}, "lowest_mixture_of_other_formulas": [{"formula": "Ag2Te2O7", "space_group": "Imma", "share_of_atoms": 0.611, "formation_energy_eV_per_atom": -0.772, "structure_is_from": "the Materials Project"}, {"formula": "Ta2O5", "space_group": "C2/c", "share_of_atoms": 0.389, "formation_energy_eV_per_atom": -3.09, "structure_is_by_analogy": true}], "energy_above_that_mixture_meV_per_atom": 36}, "notes_on_the_results": {"notes": ["Through its 6 O, Ag shares corners with 6 Ta and 6 Te. Through its 6 O, Ta shares edges with 3 Te, and corners with 6 Ag. Through its 6 O, Te shares edges with 3 Ta, and corners with 6 Ag.", "No moments survive from a start with parallel spins.", "The band gap is indirect, from M to Γ. The least direct gap lies at Γ."]}, "run_times": {"relaxation_and_ground_state": ["The learned potential PET-MAD, first guess at the structure, which DFT may not use (18 atoms): 12 s on 4 vCPUs (AMD EPYC).", "Our DFT code, r²SCAN single point, 3 runs (18 atoms): from 8 s (32 k-points) to 15 s (196 k-points) on 4 vCPUs (AMD EPYC), summing to 33 s.", "Our DFT code, r²SCAN relaxation (18 atoms, 75 k-points, 6 steps): 9 s on 16 vCPUs (AMD EPYC).", "Our DFT code, r²SCAN single point with band energies, 2 runs (18 atoms, 48 k-points): 12 s (bands at 21 k-points) and 20 s (bands at 36 k-points) on 4 vCPUs (AMD EPYC).", "Our DFT code, r²SCAN+SOC single point with band energies (18 atoms, 32 k-points, bands at 9 k-points): 8 s on 16 vCPUs (AMD EPYC).", "Together these used 9.7 vCPU-minutes."]}}